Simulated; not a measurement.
{"formula": "Ti2CrPd", "space_group": "P4/mmm", "property": "relaxed structure and formation energy", "method": {"name": "r²SCAN", "program": "dft", "known_error": "On magnetic metals in our tests, it missed measured formation enthalpies by 0.08 eV per atom and volumes by 2% on average. Its competing phases and elements may have used any of our builds. Put on one zero, their energies agreed within 0.13 meV per atom in nine of ten, but about one magnetic run in fifty ended in another state."}, "notes": ["A learned potential took the relaxation's first steps, and DFT finished it. No distortion of lower symmetry was looked for, except any that an order of spins or orbitals brings, so the crystal may be unstable against one.", "The hull is built from a list of measured and predicted phases of these elements, in the same method. Most of those were relaxed by a learned potential and then loosely by DFT, which in a few left the potential's cell as it was.", "In our tests the cohesive energies of 22 transition metals missed by 0.4 eV per atom on average, and a compound carries its elements' errors in proportion.", "The states at the Fermi level are averaged over about 0.1 eV.", "r²SCAN puts the magnetic metals Cr, Fe and Co too low in energy beside many of their compounds, so one that has been made can seem unstable, most of all where that element is among its competing phases. In our tests, the formation energies of CoSb, Co₂P, Zr₂Co, HfCo₂, FeGe, FeSi and Cr₃Si lay about 0.1 to 0.2 eV per atom above measured ones, but those of Pt's alloys with Cr or Fe (CrPt₃, FePt, FePt₃ and Fe₃Pt) lay about as far below.", "r²SCAN can give a metal moments that are too large, or that the real one lacks, and can choose the wrong order."], "structure": {"cell": {"a": 3.077, "c": 6.211}, "sites": [["Ti", "2g", 0, 0, 0.2321], ["Cr", "1c", 0.5, 0.5, 0], ["Pd", "1d", 0.5, 0.5, 0.5]], "relaxed_in": "r²SCAN", "before_relaxation": {"source": "a calculated one from the Open Quantum Materials Database", "space_group": "P4/mmm", "cell": {"a": 3.065, "c": 6.205}, "sites": [["Ti", "2g", 0, 0, 0.2284], ["Cr", "1c", 0.5, 0.5, 0], ["Pd", "1d", 0.5, 0.5, 0.5]]}}, "values": {"formation_energy_eV_per_atom": -0.309, "energy_above_hull_meV_per_atom": 31, "cohesive_energy_eV_per_atom": 4.55, "band_gap_eV": 0.0, "states_at_fermi_level_per_eV_per_atom": 0.63, "unenhanced_sommerfeld_coefficient_mJ_per_K2_per_mol_of_atoms": 1.48, "density_g_per_cm3": 7.18, "volume_Å3_per_atom": 14.7, "magnetic_order": "ferromagnetic", "kind_of_order_is_decided_in_this_method": true, "net_moment_μB_per_formula_unit": 0.32, "dimensions_of_bonding": 3, "is_polar": false, "nearest_neighbours_Å": {"Ti–Cr": 2.61, "Ti–Pd": 2.74}, "neighbours": {"Ti": "4 Cr at 2.61 Å, 4 Pd at 2.74 Å and 6 Ti (1 at 2.88, 4 at 3.08 and 1 at 3.33 Å)", "Cr": "8 Ti at 2.61 Å, 4 Cr at 3.08 Å and 2 Pd at 3.11 Å", "Pd": "8 Ti at 2.74 Å, 4 Pd at 3.08 Å and 2 Cr at 3.11 Å"}, "lowest_mixture_of_other_formulas": [{"formula": "Ti2Pd", "space_group": "I4/mmm", "share_of_atoms": 0.75, "formation_energy_eV_per_atom": -0.453, "structure_is_from": "the Materials Project"}, {"formula": "Cr", "share_of_atoms": 0.25}], "energy_above_that_mixture_meV_per_atom": 31}, "notes_on_the_results": {"notes": ["The formation energy is relative to ω-Ti (lower in r²SCAN than its usual form), antiferromagnetic bcc Cr and fcc Pd (ferromagnetic in r²SCAN, unlike the real metal; the moments lower that metal by about 10 meV per Pd atom).", "Learned potentials relaxed some other structures of this formula and put them higher, and DFT didn't calculate them. The nearest is in space group Fm-3m, and is estimated to lie about 75 meV per atom higher.", "The relaxed crystal is itself among the listed phases, one from OQMD."]}, "run_times": {"relaxation_and_ground_state": ["The learned potential PET-OMat, first guess at the structure, which DFT may not use (4 atoms): 11 s on 4 vCPUs (AMD EPYC).", "r²SCAN single point (4 atoms, 144 k-points, spin-polarised): 6 s on 4 vCPUs (Intel Xeon Platinum 8488C).", "r²SCAN relaxation, 3 runs (4 atoms, spin-polarised): from 11 s (648 k-points, 7 steps) to 70 s (3,600 k-points, 6 steps) on 4 vCPUs, summing to 2.0 min.", "r²SCAN relaxation (8 atoms, 1,800 k-points, spin-polarised, 6 steps): 22 s on 16 vCPUs (AMD EPYC).", "r²SCAN single point, 8 runs (light settings): from 6 s (4 atoms, 810 k-points) to 32 s (8 atoms, 360 k-points, spin-polarised) on 4 vCPUs (AMD EPYC), summing to 97 s.", "r²SCAN single point, 2 runs (spin-polarised): 20 s (8 atoms, 1,800 k-points) and 28 s (16 atoms, 256 k-points, light settings) on 16 vCPUs (AMD EPYC).", "r²SCAN single point, 9 runs (spin-polarised, light settings): from 10 s (4 atoms, 648 k-points) to 98 s (8 atoms, 400 k-points) on 4 vCPUs (AMD EPYC), summing to 4.7 min.", "r²SCAN single point (16 atoms, 256 k-points, spin-polarised, light settings): 35 s on 16 vCPUs (AMD EPYC).", "r²SCAN relaxation, 4 runs: from 10 s (4 atoms, 3,584 k-points, 4 steps) to 57 s (16 atoms, 144 k-points, spin-polarised, 6 steps) on 16 vCPUs (AMD EPYC), summing to 2.0 min.", "r²SCAN relaxation, 2 runs (4 atoms): 13 s (576 k-points, 5 steps) and 19 s (512 k-points, spin-polarised, 7 steps) on 4 vCPUs (AMD EPYC).", "r²SCAN single point with band energies (4 atoms, 3,600 k-points, bands at 325 k-points, spin-polarised): 23 s on 4 vCPUs (AMD EPYC 9R45).", "Together these used 98 vCPU-minutes."]}}